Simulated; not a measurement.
{"material": "amorphous Si₃₃S₆₇", "nominal_atomic_percent": {"S": 67.0, "Si": 33.0}, "how_its_cells_were_made": "A learned potential (a NEP) cooled 6 melts of about 100 atoms (starting temperature 1200 K) at 0.7 K/ps, under 0.3 GPa, and another, PET-MAD, annealed them. VASP, in r²SCAN+rVV10 without spin, then relaxed each glass's atoms and volume at 0 K. The melts were cooled under a load, which was chosen to bring six trial glasses near their measured densities. So fast a quench leaves more disorder than a real glass has, and the composition may really crystallise or unmix.", "cell": "Number 3 of 6. One cell's values scatter about the glass's.", "atoms_in_the_cell": {"S": 67, "Si": 33}, "structure": {"method": "A learned potential's quench, last relaxed in r²SCAN+rVV10 by our DFT code.", "cubic_cell_side_angstrom": 14.346, "positions_angstrom": {"S": [[2.19, 5.63, 11.65], [9.93, 5.01, 8.91], [3.76, 1.1, 5.21], [5.91, 6.25, 4.72], [4.54, 12.65, 8.98], [8.69, 5.21, 6.14], [1.85, 6.01, 4.92], [7.92, 1.47, 11.95], [4.79, 0.44, 12.29], [12.28, 4.8, 0.09], [1.31, 0.53, 8.35], [13.35, 9.13, 5.26], [6.75, 0.02, 12.82], [7.97, 6.1, 4.39], [9.21, 9.63, 3.6], [3.5, 8.81, 3.89], [4.87, 3.62, 11.34], [9.56, 2.62, 0.39], [4.39, 12.29, 4.9], [6.32, 8.24, 2.06], [6.09, 2.68, 0.33], [12.56, 13.57, 9.24], [13.35, 9.23, 8.48], [7.51, 8.22, 13.3], [14.18, 0.73, 11.41], [8.97, 1.5, 3.62], [10.47, 6.94, 12.29], [2.73, 8.65, 13.73], [0.94, 6.53, 8.13], [8.22, 12.8, 5.38], [0.2, 11.34, 13.81], [0.39, 9.19, 1.87], [3.7, 4.15, 2.6], [0.04, 3.98, 2.95], [4.62, 5.8, 14.18], [13.96, 12.37, 3.05], [7.78, 12.05, 9.83], [10.22, 8.35, 7.21], [2.62, 12.09, 1.81], [13.97, 12.24, 6.7], [12.49, 2.42, 8.86], [5.13, 10.51, 11.78], [10.73, 3.33, 11.68], [11.18, 0.38, 6.06], [1.32, 0.94, 2.06], [5.67, 9.31, 8.81], [1.23, 5.7, 0.63], [1.22, 11.86, 10.26], [2.49, 3.43, 7.34], [7.76, 4.84, 12.4], [12.38, 6.04, 6.61], [6.14, 9.7, 5.55], [4.11, 6.53, 7.64], [10.54, 12.78, 3.13], [2.57, 8.63, 10.35], [13.05, 5.39, 10.85], [10.87, 4.47, 3.17], [5.55, 6.9, 11.08], [0.25, 1.43, 5.36], [8.8, 9.45, 0.05], [7.2, 11.74, 2.16], [2.71, 2.75, 13.91], [12.36, 0.96, 10.39], [12.29, 1.26, 2.63], [9.04, 6.08, 1.12], [11.27, 2.46, 5.83], [14.04, 7.86, 12.91]], "Si": [[2.36, 5.51, 6.93], [0.1, 10.13, 6.83], [0.66, 11.27, 1.57], [10.31, 6.22, 7.15], [8.72, 6.45, 13.41], [8.76, 11.72, 3.61], [12.35, 8.19, 6.9], [1.5, 13.4, 3.07], [2.69, 11.75, 8.58], [1.98, 4.18, 3.86], [3.04, 4.59, 0.62], [1.57, 13.13, 7.1], [2.6, 7.87, 8.36], [9.71, 14.09, 4.59], [7.84, 3.0, 13.5], [10.88, 2.43, 3.74], [2.15, 2.47, 5.45], [7.82, 9.71, 1.96], [4.27, 5.54, 12.09], [14.22, 1.9, 3.29], [2.47, 9.88, 7.19], [4.65, 2.42, 13.1], [5.99, 11.22, 9.87], [11.59, 4.13, 9.92], [11.61, 5.16, 12.44], [0.71, 9.3, 14.1], [1.59, 6.91, 13.25], [2.69, 13.59, 5.1], [4.68, 8.83, 10.61], [5.57, 8.28, 4.08], [4.04, 10.24, 5.4], [10.39, 4.46, 1.08], [0.33, 13.7, 9.78]]}}, "density": {"method": "The volume that VASP's r²SCAN+rVV10 gave after the learned potential's quench.", "known_error": "It was about 4% under the measured density in 32 chalcogenide glasses and films.", "g_per_cm3": 1.73}, "thermal_conductivity": {"method": "Calculated by the harmonic theory of Allen and Feldman, in r²SCAN+rVV10 without spin, by our plane-wave PAW DFT code. That relaxed the cell's atoms again at its volume, to 0.003 eV/Å, and found its force constants by perturbation theory, at 300 eV and Γ. They were interpolated to 4×4×4 wavevectors. The long-ranged forces of the Born charges are left out in this cell, where the filled and empty levels at that k-point, which may be a defect's, lie within 0.5 eV, and the levels there are smeared by 0.05 eV. A mode's diffusivity sums its couplings to the others by the heat flux, and we gave that sum's delta function a Gaussian's standard deviation of 0.8 meV, which is four spacings of the lower half of the modes. The modes have Bose–Einstein statistics, and the structure is frozen at every temperature. Anharmonicity, the long free paths of sound waves, any electrons' heat and a film's interfaces are left out.", "known_error": "It usually reads low, and it failed its check on changes. For about 35 chalcogenide glasses and films at room temperature, it gave a median of about 0.75 of the measured value, and 0.6 to 1.15 for eight in ten. Most bulk selenides read about 0.7, as did Ge₂Sb₂Te₅, the best-measured film, while one laboratory's films and two Te-rich glasses mostly read high. It followed the changes among bulk Ge–Ga–Se glasses, but among like tellurides it did worse than assuming none. Other temperatures are unchecked, and many such glasses soften or crystallise below 600 K.", "cautions": ["Some of these results are doubtful; see the notes after them."], "at_300_k_w_per_m_k": 0.215, "along_x_y_and_z_at_300_k_w_per_m_k": [0.164, 0.29, 0.192], "by_temperature_w_per_m_k": {"100 K": 0.157, "150 K": 0.183, "200 K": 0.198, "250 K": 0.208, "300 K": 0.215, "400 K": 0.223, "500 K": 0.227, "600 K": 0.23}, "notes_on_the_results": {"cautions": ["In this cell, some interpolated modes away from Γ are imaginary, and are left out."]}}, "run_times": ["r²SCAN+rVV10 relaxation, perturbation theory and Allen–Feldman sums in our DFT code (100 atoms): 394 s on 16 vCPUs (AMD EPYC)."]}